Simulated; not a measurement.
{"formula": "CeNi2Al3", "space_group": "P6/mmm", "property": "sound speeds, the Debye temperature, and rough estimates of the thermal conductivity", "method": {"name": "Christoffel's equation for sound, starting from the crystal as relaxed in r²SCAN+rVV10", "program": "dft", "run_in": "r²SCAN+rVV10", "by_quantity": ["Debye temperature, longitudinal speed of sound, transverse speed of sound: r²SCAN+rVV10, from the elastic constants"], "in_general": "The elastic constants, from strained cells in the ground state's own method, give the speeds and the Debye temperature. Cahill's model gives the conductivity of a glass, and Slack's formula a rough one for the crystal, with no scattering calculated and the anharmonicity guessed from Poisson's ratio. In our test on 51 measured crystals, with r²SCAN's elastic constants, Slack's was typically off by a factor of 2.6, either way. The ground state's own program gives the stresses. Our own scripts fit the elastic constants to them, and apply the published formulas."}, "structure": {"cell": {"a": 5.247, "c": 4.01}, "sites": [["Ce", "1a", 0, 0, 0], ["Ni", "2c", "1/3", "2/3", 0], ["Al", "3g", 0.5, 0, 0.5]], "relaxed_in": "r²SCAN+rVV10", "starting_structure": "a calculated one from the Materials Project"}, "values": {"longitudinal_sound_speed_of_a_polycrystal_in_km/s": 6.19, "shear_sound_speed_of_a_polycrystal_in_km/s": 3.69, "Debye_mean_of_the_sound_speeds_in_km/s": 4.08, "highest_sound_speed_in_any_direction_in_km/s": 6.42, "lowest_sound_speed_in_any_direction_in_km/s": 3.53, "acoustic_impedance_of_a_polycrystal_in_MRayl": 36.4, "Debye_temperature_from_the_elastic_constants_in_K": 483, "least_lattice_thermal_conductivity_at_300_K_by_Cahill's_model_in_W/(m_K)": 1.03, "lattice_thermal_conductivity_at_300_K_by_Slack's_formula_in_W/(m_K)": null}, "notes_on_the_results": {"notes": ["Sound, from the elastic constants by the DFT code's r²SCAN+rVV10: in a polycrystal 6.19 km/s lengthwise and 3.69 in shear, from a bulk modulus of 118 GPa, a shear modulus of 80.1 GPa and a density of 5.88 g/cm³. Its acoustic impedance is 36.4 MRayl.", "The three waves' speeds in km/s are 5.94, 3.93 and 3.53 along a; 6.37, 3.93 and 3.93 along c. Over all directions they range from 3.53 to 6.42.", "Debye temperature: 483 K, from a mean speed of 4.08 km/s, which is over the single crystal's directions and weights the slowest waves most.", "Cahill's model gives 1.03 W/(m K) at 300 K for the conductivity that its lattice would have as a glass, which is roughly the least that it could have.", "In r²SCAN+rVV10 it is a metal, whose electrons carry and scatter heat, so Slack's estimate is left out."]}, "run_times": {"this_calculation": ["r²SCAN+rVV10 relaxation in a fixed cell for the elastic constants, 7 runs (12 atoms, 1,768 k-points, spin-polarised, 3 steps): 4.1 to 11 min each on 16 vCPUs, summing to 52 min."]}}